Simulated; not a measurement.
{"formula": "Zr3Ti3NiSb2", "space_group": "P-62m", "property": "relaxed structure and formation energy", "method": {"name": "r²SCAN", "program": "dft", "known_error": "On compounds other than oxides and halides in our tests, it missed measured formation enthalpies by 0.06 eV per atom and volumes by 1.6% on average. Its competing phases and elements may have used any of our builds. Put on one zero, their energies agreed within 0.13 meV per atom in nine of ten, but about one magnetic run in fifty ended in another state."}, "notes": ["A learned potential took the relaxation's first steps, and DFT finished it. No distortion of lower symmetry was looked for, except any that an order of spins or orbitals brings, so the crystal may be unstable against one.", "The values with spin–orbit coupling rest on a further run, with no atom moved and the spins started along c. All the others leave it out.", "The hull is built from a list of measured and predicted phases of these elements, in the same method. Most of those were relaxed by a learned potential and then loosely by DFT, which in a few left the potential's cell as it was.", "In our tests the cohesive energies of 22 transition metals missed by 0.4 eV per atom on average, and a compound carries its elements' errors in proportion.", "The states at the Fermi level are averaged over about 0.1 eV.", "Our list of phases has no other structure of this formula, so none was compared."], "caution": "Some of these results are doubtful; see the notes after them.", "values": {"formation_energy_eV_per_atom": -0.615, "energy_above_hull_meV_per_atom": 0, "cohesive_energy_eV_per_atom": 5.16, "band_gap_eV": 0.0, "states_at_fermi_level_per_eV_per_atom": 0.56, "unenhanced_sommerfeld_coefficient_mJ_per_K2_per_mol_of_atoms": 1.31, "density_g_per_cm3": 6.81, "volume_Å3_per_atom": 19.5, "magnetic_order": "antiferromagnetic", "kind_of_order_is_decided_in_this_method": true, "net_moment_μB_per_formula_unit": 0.0, "formation_energy_with_spin_orbit_eV_per_atom": -0.615, "band_gap_with_spin_orbit_eV": 0.0, "states_at_fermi_level_with_spin_orbit_per_eV_per_atom": 0.56, "dimensions_of_bonding": 3, "is_polar": false, "nearest_neighbours_Å": {"Ti–Ni": 2.51, "Zr–Ni": 2.89, "Ti–Sb": 2.93}, "neighbours": {"Zr": "1 Ni at 2.89 Å, 4 Sb at 2.94 Å, 6 Ti (4 at 3.12 and 2 at 3.37 Å) and 2 Zr at 3.71 Å", "Ti": "2 Ni at 2.51 Å (95° apart), 2 Sb at 2.93 Å, 2 Ti at 2.93 Å and 6 Zr (4 at 3.12 and 2 at 3.37 Å)", "Ni": "6 Ti at 2.51 Å and 3 Zr at 2.89 Å", "Sb": "3 Ti at 2.93 Å and 6 Zr at 2.94 Å"}, "shortest_distances_of_other_pairs_Å": {"Ni–Ni": 3.71, "Sb–Sb": 3.71}, "lowest_mixture_of_other_formulas": [{"formula": "ZrTi2Sb", "space_group": "Cmcm", "share_of_atoms": 0.333, "formation_energy_eV_per_atom": -0.577, "structure_is_from": "Alexandria"}, {"formula": "Zr6NiSb2", "space_group": "P-62m", "share_of_atoms": 0.25, "formation_energy_eV_per_atom": -0.652, "structure_is_from": "the Materials Project"}, {"formula": "ZrTiSb", "space_group": "I4/mmm", "share_of_atoms": 0.25, "formation_energy_eV_per_atom": -0.729, "structure_is_by_analogy": true}, {"formula": "TiNi", "space_group": "Cmcm", "share_of_atoms": 0.167, "formation_energy_eV_per_atom": -0.4, "structure_is_from": "the Materials Project"}], "energy_above_that_mixture_meV_per_atom": -10}, "structure": {"cell": {"a": 7.388, "c": 3.713}, "sites": [["Zr", "3f", 0.3906, 0, 0], ["Ti", "3g", 0.771, 0, 0.5], ["Ni", "1a", 0, 0, 0], ["Sb", "2d", "1/3", "2/3", 0.5]], "relaxed_in": "r²SCAN", "before_relaxation": {"source": "a calculated one from the Open Quantum Materials Database", "space_group": "P-62m", "cell": {"a": 7.419, "c": 3.677}, "sites": [["Zr", "3f", 0.3932, 0, 0], ["Ti", "3g", 0.7699, 0, 0.5], ["Ni", "1a", 0, 0, 0], ["Sb", "2d", "1/3", "2/3", 0.5]]}}, "notes_on_the_results": {"notes": ["The formation energy is relative to ω-Zr (lower in r²SCAN than its usual form), ω-Ti (lower in r²SCAN than its usual form), ferromagnetic fcc Ni and rhombohedral Sb.", "The relaxed crystal is itself among the listed phases, one from OQMD.", "Only some starts reach its moments, and DFT often gives such a metal moments that the real one lacks, so this one's may not be real.", "In its magnetic order, a distortion shifts atoms by up to 0.01 Å, which is averaged out in the structure that is given."]}, "run_times": {"relaxation_and_ground_state": ["The learned potential PET-OMat, first guess at the structure, which DFT may not use (9 atoms): 10 s on 4 vCPUs (AMD EPYC).", "r²SCAN single point, 17 runs: from 10 s (9 atoms, 250 k-points, light settings) to 53 s (18 atoms, 5×5×5 k-mesh, spin-polarised, light settings) on 4 vCPUs (AMD EPYC), summing to 7.8 min.", "r²SCAN single point, 4 runs (18 atoms, spin-polarised): from 28 s to 1.8 min (both of those: 180 k-points, light settings) on 16 vCPUs (AMD EPYC), summing to 4.2 min.", "r²SCAN relaxation, 2 runs (9 atoms, 250 k-points): 26 s (5 steps) and 30 s (6 steps) on 4 vCPUs (AMD EPYC).", "r²SCAN relaxation (18 atoms, 5×5×5 k-mesh, spin-polarised, 5 steps): 65 s on 16 vCPUs (AMD EPYC).", "r²SCAN single point with band energies (18 atoms, 512 k-points, bands at 115 k-points, spin-polarised): 2.4 min on 16 vCPUs (AMD EPYC).", "r²SCAN single point with density of states (18 atoms, 4×4×4 k-mesh, 8×8×8 k-mesh for the density of states, spin-polarised): 54 s on 16 vCPUs (AMD EPYC).", "r²SCAN+SOC single point with density of states (18 atoms, 4×4×4 k-mesh, 8×8×8 k-mesh for the density of states): 1.8 min on 16 vCPUs (AMD EPYC).", "Together these used 3.4 vCPU-hours."]}}